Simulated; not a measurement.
{"subject": "A step of wet etching: the Mo–N bond of MoO₂(OH)–NHMoO₂OH, attacked in water by H₃O⁺ (hydrolysis), with 3 further water molecules", "context": "The cluster is a free molecule that stands for one site of the oxidised surface of a nitride of Mo, with no lattice to hold it. A metal starts with at most four neighbours here, fewer than it has in many solids, and so may react far more easily than its film. Its levels include its uptake of water, which is taken to be fast, so they aren't like for like with a nonmetal's. It can take up only the case's own few waters, which it shares with any second metal, so it may still have too few. The etchant is met in acid baths. Clusters and etchants are crossed systematically, so this needn't be a workable etch, and one step's rate isn't a film's etch rate.", "cluster_smiles": "[O]=[Mo](=[O])([OH])[NH:2][Mo:1](=[O])(=[O])[OH]", "etchant_smiles": "[OH3+:3]", "numbered_atoms": "1 is the centre, 2 leaves it, and 3 or an atom like it attacks. Protons on N, O, S and halogens are free to move, so the names are of the starting forms.", "total_charge": 1, "method": {"search": "A learned potential (OrbMol-v2), with a correction for the solvent that we fitted to DFT, searched at random for the complexes, intermediates and saddles, with protons passing directly or by way of the other molecules. It kept only paths on which the named etchant breaks the named bond, though a water may bind the centre too, and which leave the cluster's other bonds whole. So an attack by another of the molecules, on another bond or on a capping group may be faster. It also left out structures with a further bridge to a metal, which can be much lower. Most of that search ran on a quicker network that we taught to copy the potential, which then refined the lowest. A second search tried more of the waters on each metal, and other ways of sharing them and their protons, at the minima and saddles of the likelier paths, and a third did so again at those that then seemed to decide the barrier. DFT converged those that seemed clearly lower, and ωB97M-V chose among them. B3LYP-D4 binds each of a metal's ligands about 10 kJ/mol more weakly than ωB97M-V. That, and its liking for H₃O⁺, were then allowed for in choosing those forms, the paths and the side wells. All structures are closed shells, so no path by way of radicals, or of the solid's own electrons and holes, was searched.", "structures_and_vibrations": "B3LYP-D4 in PySCF, in a C-PCM continuum of water with SMD's radii (but at least 2 Å for metals), then converged the lowest candidates, followed each saddle downhill to both its ends by relaxations in short steps, and gave the vibrations, by differences of its forces. Its basis is def2-SVP on H to F, and def2-TZVP on heavier atoms without the main groups' f functions, with diffuse functions on N, chalcogens and halogens. Every structure, vibration and energy here is from DFT or beyond. ", "energies": "Final energies are single points by PySCF, in the def2-TZVPD basis with density fitting, in SMD's continuum of water at 25 °C, with SMD18's radii for Br and I and at least 2 Å for each metal. Elements past Kr have def2's scalar-relativistic core potentials, and there is no other relativity, no spin–orbit coupling and no counterpoise correction. The second continuum is C-PCM, with 1.2 times the van der Waals radii (1.32 Å for H, and at least 2.4 Å for metals) and no surface tensions. The values in a vacuum are on the same structures. There most ions with two or more negative charges don't bind their last electrons, which only the basis holds in. CCSD(T) is a composite estimate of its basis limit in a vacuum, with ωB97M-V's solvation energy added: Hartree–Fock in quadruple zeta, MP2's correlation extrapolated from triple and quadruple zeta (both by PySCF), and Psi4's DLPNO-CCSD(T) less its local MP2 in triple zeta, with its normal cut-offs, but for a tight one on pairs and looser ones on triples. The bases are jun-cc-pV(n+d)Z for H, B to F and Al to Cl, cc-pwCVnZ for the d block, and aug-cc-pwCVnZ less its highest diffuse shell for the heavier p block, with core potentials from Cu on. The d block's outer cores and the heavier p block's d shells are correlated, and other cores are frozen. On 14 small reactions of ours, the local approximation was 0.014 eV (0.6% of their mean size) from canonical CCSD(T) on average, and at most 0.04 eV (3%), and bound every complex a little too weakly.", "charges_and_bond_orders": "Charges, Wiberg's bond orders (both in intrinsic atomic orbitals) and frontier levels are ωB97M-V's in SMD. Atoms are numbered by their lines in that point's own structure, and angles are in degrees.", "free_energies": "A free energy adds to each method's energy the zero-point and thermal terms of a rigid rotor and harmonic oscillator, with Grimme's free-rotor entropy for soft modes, at 1 mol/L. Each state is the lowest arrangement that was found for it, with no symmetry number or entropy of conformers, so values are for one bond. Changes of conformer and of hydrogen bonds, the moves of protons away from an intermediate's centre or within the reactants' and products' complexes, and a metal's uptake of water are all taken to be fast.", "barriers_and_rates": "The barrier is the largest rise in free energy along the path, from the separate reactants, their complex, or any intermediate that is reached before that rise's top. B3LYP-D4, with estimated thermal terms, judges which minima off the path are so reached. But where such a minimum seemed deep enough to raise the barrier, and its way in lay within about 30 kJ/mol of that top, ωB97M-V at 25 °C settles it for all methods. Every method's barrier is along the path that is lowest by ωB97M-V, which needn't be its own lowest. Rates are Eyring's, with no tunnelling or recrossing. The continuum is that of pure water at 25 °C at every temperature, which is a rough stand-in for a hot or concentrated bath, and its own entropy is counted in the energy. Bringing molecules together costs a gas's entropy here, so a barrier from the separate reactants probably grows too fast with temperature, by roughly 15 kJ/mol in 100 K, and these rates give no reliable activation energy."}, "known_errors": "These calculations missed their check against measurements, in every method. On 31 measured rates of molecules in water, ωB97M-V's barriers are 13 kJ/mol (17%) off on average, which is over a hundredfold in rate. It orders 49 of 53 clearly different pairs of molecules' rates rightly, but its differences are about as far off as the measured ones are large. Against 19 etch rates of Si, Ge and their compounds, each taken as one site's barrier, it's 27 kJ/mol (30%) off, and orders only 16 of 21 clear pairs rightly, so it doesn't predict selectivities. Its 22 activation energies are 30 kJ/mol (51%) too low on average. No molecule tested an oxidation, fluoride's attack on Si, or any bond of Si or Ge but Si–O, and nothing tested HfO₂, ZrO₂, a low-k film or any III–V compound but AlN. For metals, ωB97M-V's barriers are 15 kJ/mol (29%) too low on average for eight exchanges on dissolved Al and Ga. Against nine etch rates of metals' oxides they are 44 (54%) too low, and order only 8 of 14 clear pairs rightly. Water's own path also runs in such a bath, so a barrier above water's doesn't mean that this etchant slows the step. In our own tests, three new searches in place of the one, with an earlier and less thorough way of following them up, moved 102 barriers by 4 kJ/mol (6%) on average, 13 of them by over 10, and by at most 26. Converging and vibrating the structures again in a triple-zeta basis on every atom moved 21 smaller cases' barriers by 1.2 kJ/mol (1.4%) on average, and by at most 4. The forces leave out the grid's response. Adding it, on a finer grid, moved 34 structures' free energies by 0.3 kJ/mol on average (0.4% of a typical barrier), and by at most 3.", "separate_reactants": {"about": "The zero of every level is the cluster alone at 1 mol/L, and the etchant together with its waters at 1 mol/L, each in the continuum. Its metal has taken up no more water there, so the other levels include any that it then binds.", "cluster": {"centre": "Mo6", "centre's_charge": 1.9, "centre's_neighbours": [{"atoms": "Mo6–N5", "group": "NH(Mo), which leaves", "length_ang": 1.949, "bond_order": 0.83, "charge": -0.98, "hydrogen_bonds_accepted": 0}, {"atoms": "Mo6–O7", "group": "O", "length_ang": 1.699, "bond_order": 1.72, "charge": -0.62, "hydrogen_bonds_accepted": 0, "angle_from_the_leaving_atom": 108}, {"atoms": "Mo6–O8", "group": "O", "length_ang": 1.699, "bond_order": 1.72, "charge": -0.62, "hydrogen_bonds_accepted": 0, "angle_from_the_leaving_atom": 108}, {"atoms": "Mo6–O9", "group": "OH", "length_ang": 1.877, "bond_order": 0.84, "charge": -0.78, "hydrogen_bonds_accepted": 0, "angle_from_the_leaving_atom": 111}], "highest_filled_eV": -10.605, "lowest_empty_eV": -0.742}, "etchant_with_its_waters": {"molecules": "H₃O⁺ + 3 H₂O", "highest_filled_eV": -12.24, "imaginary_modes_counted_as_real_per_cm": ["30i"]}}, "mechanism": "hydrolysis, in which the metal's uptake of water isn't counted as a step of its own", "lowest_path_found": [{"point": "the reactants' complex", "molecules": "Mo₂H₁₂NO₁₀⁺", "free_energy_at_25_C_kJ_per_mol": {"ωB97M-V": -17.2, "PBE0-D3(BJ)": 14.6, "r²SCAN-D4": -6.1, "LC-ωPBE-D3(BJ)": -16.3, "ωB97M-V in C-PCM": -38.6}, "energy_without_thermal_terms_by_ωB97M-V_kJ_per_mol": -100.0, "centre": "Mo6", "centre's_charge": 1.87, "centre's_neighbours": [{"atoms": "Mo6–N5", "group": "NH₂(Mo), which leaves", "length_ang": 2.157, "bond_order": 0.49, "charge": -0.91, "hydrogen_bonds_accepted": 0}, {"atoms": "Mo6–O7", "group": "O", "length_ang": 1.707, "bond_order": 1.7, "charge": -0.59, "hydrogen_bonds_accepted": 1, "angle_from_the_leaving_atom": 93}, {"atoms": "Mo6–O8", "group": "O", "length_ang": 1.691, "bond_order": 1.81, "charge": -0.54, "hydrogen_bonds_accepted": 0, "angle_from_the_leaving_atom": 96}, {"atoms": "Mo6–O9", "group": "OH", "length_ang": 1.903, "bond_order": 0.81, "charge": -0.78, "hydrogen_bonds_accepted": 0, "angle_from_the_leaving_atom": 151}, {"atoms": "Mo6–O10", "group": "OH₂", "length_ang": 2.332, "bond_order": 0.2, "charge": -0.74, "hydrogen_bonds_accepted": 0, "angle_from_the_leaving_atom": 76}, {"atoms": "Mo6–O13", "group": "OH₂", "length_ang": 2.359, "bond_order": 0.18, "charge": -0.74, "hydrogen_bonds_accepted": 0, "angle_from_the_leaving_atom": 76}]}, {"point": "saddle 1", "what": "Between the two ends of its descents, Mo6–N5 breaks.", "unstable_mode_per_cm": "70i", "that_mode_mostly_changes": ["N5–Mo6"], "free_energy_at_25_C_kJ_per_mol": {"ωB97M-V": 17.4, "PBE0-D3(BJ)": 38.4, "r²SCAN-D4": 24.3, "LC-ωPBE-D3(BJ)": 19.8, "ωB97M-V in C-PCM": -1.3}, "energy_without_thermal_terms_by_ωB97M-V_kJ_per_mol": -66.4, "centre": "Mo6", "centre's_charge": 1.95, "centre's_neighbours": [{"atoms": "Mo6–N5", "group": "NH₂(Mo), which leaves", "length_ang": 2.889, "bond_order": 0.08, "charge": -0.91, "hydrogen_bonds_accepted": 0}, {"atoms": "Mo6–O7", "group": "O", "length_ang": 1.699, "bond_order": 1.7, "charge": -0.63, "hydrogen_bonds_accepted": 0, "angle_from_the_leaving_atom": 74}, {"atoms": "Mo6–O8", "group": "O", "length_ang": 1.687, "bond_order": 1.82, "charge": -0.55, "hydrogen_bonds_accepted": 0, "angle_from_the_leaving_atom": 179}, {"atoms": "Mo6–O9", "group": "OH", "length_ang": 1.9, "bond_order": 0.76, "charge": -0.78, "hydrogen_bonds_accepted": 1, "angle_from_the_leaving_atom": 74}, {"atoms": "Mo6–O11", "group": "OH", "length_ang": 1.9, "bond_order": 0.76, "charge": -0.78, "hydrogen_bonds_accepted": 1, "angle_from_the_leaving_atom": 76}]}, {"point": "the products' complex", "molecules": "MoH₈NO₅⁺ + MoH₂O₄ + H₂O", "free_energy_at_25_C_kJ_per_mol": {"ωB97M-V": -59.8, "PBE0-D3(BJ)": -48.2, "r²SCAN-D4": -62.7, "LC-ωPBE-D3(BJ)": -64.3, "ωB97M-V in C-PCM": -53.5}, "energy_without_thermal_terms_by_ωB97M-V_kJ_per_mol": -149.8, "centre": "Mo6", "centre's_charge": 1.97, "centre's_neighbours": [{"atoms": "Mo6–N5", "group": "NH₃(Mo), which leaves", "length_ang": 5.872, "bond_order": 0, "charge": -0.77, "hydrogen_bonds_accepted": 0}, {"atoms": "Mo6–O7", "group": "OH", "length_ang": 1.906, "bond_order": 0.73, "charge": -0.78, "hydrogen_bonds_accepted": 2}, {"atoms": "Mo6–O8", "group": "OH", "length_ang": 1.832, "bond_order": 0.99, "charge": -0.76, "hydrogen_bonds_accepted": 0}, {"atoms": "Mo6–O9", "group": "O", "length_ang": 1.71, "bond_order": 1.64, "charge": -0.65, "hydrogen_bonds_accepted": 1}, {"atoms": "Mo6–O10", "group": "O", "length_ang": 1.697, "bond_order": 1.73, "charge": -0.61, "hydrogen_bonds_accepted": 0}]}], "barrier": {"at_25_C_kJ_per_mol": {"ωB97M-V": 34.6, "PBE0-D3(BJ)": 38.4, "r²SCAN-D4": 30.4, "LC-ωPBE-D3(BJ)": 36.1, "ωB97M-V in C-PCM": 37.3}, "range_over_the_methods_kJ_per_mol": 8.0, "that_range_as_percent_of_ωB97M-V's_barrier": 23, "by_ωB97M-V_it_runs": "from the reactants' complex to saddle 1", "its_parts_by_ωB97M-V_kJ_per_mol": {"energy_in_a_vacuum": -20.2, "the_continuum": 53.7, "zero_point_energy": -2.7, "thermal_enthalpy": -4.0, "minus_T_times_entropy": 7.8}, "the_same_rise_by_the_structures'_B3LYP-D4_kJ_per_mol": 15.0}, "rates": [{"celsius": 25, "barrier_by_ωB97M-V_kJ_per_mol": 34.6, "log10_of_the_rate_per_second_with_1_mol_per_L_of_etchant": {"ωB97M-V": 6.7, "PBE0-D3(BJ)": 6.1, "r²SCAN-D4": 7.5, "LC-ωPBE-D3(BJ)": 6.5, "ωB97M-V in C-PCM": 6.3}}, {"celsius": 80, "barrier_by_ωB97M-V_kJ_per_mol": 36.0, "log10_of_the_rate_per_second_with_1_mol_per_L_of_etchant": {"ωB97M-V": 7.5, "PBE0-D3(BJ)": 5.4, "r²SCAN-D4": 7.5, "LC-ωPBE-D3(BJ)": 7.3, "ωB97M-V in C-PCM": 7.1}}, {"celsius": 160, "barrier_by_ωB97M-V_kJ_per_mol": 46.6, "log10_of_the_rate_per_second_with_1_mol_per_L_of_etchant": {"ωB97M-V": 7.3, "PBE0-D3(BJ)": 4.8, "r²SCAN-D4": 6.5, "LC-ωPBE-D3(BJ)": 7.1, "ωB97M-V in C-PCM": 8.0}}], "net_reaction": {"about": "That bond's reaction with the neutral reagent, between separate molecules in the continuum with no explicit water, each at 1 mol/L but for water, which is pure. The form of [NH2][Mo](=[O])(=[O])[OH] that is used has NH₃(Mo) and O(Mo) in place of the named form's NH₂(Mo) and OH(Mo), since none was found that is clearly lower by ωB97M-V. Against eight measured equilibria, ωB97M-V's net reactions are 28 kJ/mol (109%) too favourable for the four in which HF replaces a borate's OH, and 6 (47%) off on average for the rest.", "smiles": "O + [O]=[Mo](=[O])([OH])[NH][Mo](=[O])(=[O])[OH] >> [NH2][Mo](=[O])(=[O])[OH] + [O]=[Mo](=[O])([OH])[OH]", "free_energy_at_25_C_kJ_per_mol": {"ωB97M-V": -64.9, "PBE0-D3(BJ)": -60.1, "r²SCAN-D4": -68.0, "LC-ωPBE-D3(BJ)": -65.4, "CCSD(T)": -68.4, "ωB97M-V in C-PCM": -64.5}, "energy_without_thermal_terms_by_ωB97M-V_kJ_per_mol": -55.6}, "starts_in_the_search": 11123, "series": ["MO₂(OH)–NHMO₂OH, in which what changes is the element M", "MoO₂(OH)–NHMoO₂OH with each etchant"], "structures_ang": {"the separate cluster": ["O 0.164 -0.481 -2.992", "Mo 0.051 0.493 -1.607", "O 1.577 1.134 -1.212", "O -1.147 1.915 -1.856", "N -0.518 -0.642 -0.127", "Mo -0.017 -0.482 1.750", "O 0.111 1.175 2.108", "O -1.243 -1.191 2.688", "O 1.590 -1.389 2.093", "H -1.884 1.821 -2.487", "H -1.121 -1.439 -0.374", "H 2.438 -0.914 2.017"], "the reactants' complex": ["O 2.570 0.374 2.950", "Mo 1.445 -0.510 1.690", "O 0.202 -1.037 2.713", "O 2.288 -1.916 1.238", "N 0.334 -0.469 -0.183", "Mo -1.820 -0.558 -0.216", "O -1.980 0.687 0.940", "O -1.957 -2.022 0.622", "O -3.470 -0.534 -1.165", "O -1.190 -1.642 -2.182", "O 2.928 0.654 0.267", "O 0.551 1.622 1.543", "O -1.286 1.151 -1.752", "H 3.171 0.223 -0.569", "H 0.722 -1.237 -0.739", "H 3.405 0.743 2.614", "H -0.712 -2.484 -2.088", "H 0.591 0.383 -0.689", "H -1.965 -1.841 -2.734", "H 2.685 1.566 0.037", "H -3.688 0.233 -1.721", "H -0.424 1.599 1.450", "H 0.739 2.154 2.333", "H -1.833 1.949 -1.667", "H -1.307 0.912 -2.693"], "saddle 1": ["O 1.475 0.066 -0.021", "Mo 0.276 -1.457 -1.124", "O -0.627 -2.882 -1.344", "O 1.457 -1.474 -2.338", "N -0.863 -0.026 -1.852", "Mo -1.251 2.613 -0.744", "O -2.041 2.611 -2.248", "O -1.510 4.143 -0.083", "O -2.053 1.401 0.481", "O -1.007 -1.060 0.748", "O 0.633 2.458 -0.936", "O 1.404 -2.561 0.436", "O 1.807 -0.900 2.489", "H 1.009 -3.416 0.675", "H -1.874 -0.156 -1.788", "H -1.714 -1.709 0.891", "H -1.438 -0.168 0.751", "H -0.614 0.358 -2.765", "H 1.547 0.002 0.959", "H 1.596 -2.082 1.289", "H 1.247 0.995 -0.268", "H 1.131 -0.874 3.185", "H -2.433 1.765 1.300", "H 2.661 -0.853 2.948", "H 1.182 3.208 -0.642"], "the products' complex": ["O 2.747 -0.316 1.966", "Mo 1.163 0.130 1.550", "O 0.362 0.383 3.022", "O 0.337 -1.470 0.940", "N 1.765 2.244 1.400", "Mo -1.128 -1.192 -2.381", "O -0.361 0.543 -2.196", "O -2.675 -1.298 -1.404", "O 0.022 -2.288 -1.751", "O -1.468 -1.583 -3.997", "O 1.897 0.350 -0.620", "O -2.387 -1.745 1.088", "O -0.635 1.196 0.522", "H -1.409 -1.630 1.173", "H 2.210 2.559 2.269", "H 0.454 -1.805 0.023", "H -2.782 -1.054 1.643", "H 0.962 2.856 1.225", "H 2.437 2.388 0.640", "H 1.212 0.429 -1.323", "H 2.488 -0.371 -0.890", "H -0.672 1.121 -0.457", "H -2.611 -1.475 -0.382", "H -0.456 1.210 -2.900", "H -1.472 0.818 0.839"]}, "run_times": ["search by a learned potential (OrbMol-v2) plus a model of solvation (25 atoms): 631 s on 32 vCPUs (Intel Xeon).", "convergence of saddles, with the descents to their ends, by B3LYP-D4 in C-PCM water, in PySCF, 3 runs (25 atoms): 321 to 725 s each on 16 vCPUs (AMD EPYC).", "relaxation of the lowest candidates by B3LYP-D4 in C-PCM water, in PySCF, 10 runs (25 atoms): 144 to 644 s each on 16 vCPUs (AMD EPYC, Intel Xeon).", "search by a learned potential (OrbMol-v2) plus a model of solvation, 7 runs (8 to 25 atoms): 18 to 1,037 s each on 16 vCPUs (AMD EPYC, Intel Xeon).", "vibrations by B3LYP-D4 in C-PCM water, in PySCF, 6 runs (25 atoms): 618 to 854 s each on 32 vCPUs (AMD EPYC, Intel Xeon).", "def2-TZVPD single points in PySCF, in four functionals in SMD water, and in ωB97M-V also in C-PCM and a vacuum, 12 runs (25 atoms): 891 to 1,227 s each on 8 vCPUs (AMD EPYC, Intel Xeon).", "relaxation of the lowest candidates by B3LYP-D4 in C-PCM water, in PySCF (12 atoms): 277 s on 8 vCPUs (AMD EPYC).", "vibrations by B3LYP-D4 in C-PCM water, in PySCF (12 atoms): 234 s on 16 vCPUs (AMD EPYC).", "relaxation of the lowest candidates by B3LYP-D4 in C-PCM water, in PySCF, 4 runs (3 to 13 atoms): 17 to 107 s each on 4 vCPUs (AMD EPYC).", "vibrations by B3LYP-D4 in C-PCM water, in PySCF, 4 runs (3 to 13 atoms): 7 to 149 s each on 4 vCPUs (AMD EPYC, Intel Xeon).", "search by a learned potential (OrbMol-v2) plus a model of solvation, 3 runs (3 to 8 atoms): 10 to 157 s each on 4 vCPUs (AMD EPYC).", "def2-TZVPD single points in PySCF, in four functionals in SMD water, and in ωB97M-V also in C-PCM and a vacuum, 5 runs (3 to 13 atoms): 18 to 563 s each on 4 vCPUs (AMD EPYC, Intel Xeon)."]}